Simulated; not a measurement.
{"formula": "TaRu", "space_group": "P4/mmm", "property": "vacancy", "of": {"defect": "Ru vacancy", "charge": 0}, "method": {"name": "r²SCAN supercell, relaxed in a fixed cell", "program": "dft", "known_error": "In 25 pure metals the vacancy's energy was 0.3 eV from the measured one on average and up to 1.1 eV off; no alloy or metallic compound was checked, and of magnetic compounds only two oxides, whose O vacancies were 0.3 and 0.9 eV too high."}, "notes": ["The values leave out spin–orbit coupling.", "The remaining notes are on the crystal's structure and ground state.", "A real form can lie above another if it is made at high pressure or temperature. DFT can also misrank two forms, as r²SCAN puts rutile above anatase, and hcp Co above bcc."], "caution": "The crystal's structure or ground state is in some doubt; see the notes after the results.", "structure": {"cell": {"a": 3.044, "c": 3.393}, "sites": [["Ta", "1a", 0, 0, 0], ["Ru", "1d", 0.5, 0.5, 0.5]], "relaxed_in": "r²SCAN", "starting_structure": "a measured one from the Crystallography Open Database"}, "values": {"formation_energy_with_its_atom_put_in_its_element_eV": null, "element_as": null, "change_of_net_moment_muB": null}, "ground_state": {"method": "r²SCAN", "program": "dft", "energy_above_hull_meV_per_atom": 76, "magnetic_order": "none"}, "notes_on_the_results": {"notes": ["Its energy isn't settled. The crystal itself has a lower form, into which the defect lets it relax. With the atom put back, the supercell of 48 atoms relaxes to 50 meV per atom under the crystal, or 2.42 eV in all. There Ru has moved furthest, by 0.30 Å, and to within 0.1 Å the space group is P-1. In a supercell of 48 atoms that repeats every 9.3 Å, the calculation gave 2.09 eV for the vacancy, against hcp Ru (space group P6_3/mmc). The vacancy is set against the supercell relaxed without it, which lies 2.42 eV under the undistorted crystal. A lone vacancy's energy in this crystal may be very different, so nothing here counts as a value. A learned potential (PET-OMat) finds the crystal itself ready to distort, as DFT does, so DFT started from the undistorted crystal. Other minima weren't looked for, and one may be lower.", "The remaining notes are on the crystal's structure and ground state.", "The crystal lies 76 meV per atom above another structure of this formula, one from our own calculations in space group P2/m."]}, "run_times": {"this_property": ["The learned potential PET-OMat, relaxations of a supercell with a vacancy (47 atoms, 1 defect position): 18 s on 16 vCPUs (Intel Xeon).", "r²SCAN relaxation in a fixed cell, 2 runs (3×3×3 k-mesh): 3.3 min (48 atoms, 7 steps) and 11 min (47 atoms, 12 steps) on 16 vCPUs.", "r²SCAN single point, 4 runs: from 1.9 min (47 atoms, 3×3×3 k-mesh, spin-polarised) to 11 min (47 atoms, 210 k-points) on 16 vCPUs (AMD EPYC), summing to 21 min.", "r²SCAN single point, 2 runs (2 atoms): 4 s (648 k-points) and 33 s (5,040 k-points) on 4 vCPUs (AMD EPYC).", "Together these used 9.6 vCPU-hours.", "Its runs, timed or not, include those on the perfect crystal, but not any shared ones behind its element's energy."]}}